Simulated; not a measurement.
{"formula": "C11H7Cl3N2O", "space_group": "P-1", "property": "Bader charges", "method": {"name": "r²SCAN+rVV10, with Bader's analysis of the density", "program": "our DFT code", "known_error": "In our tests on over 100 crystals, our DFT code's and VASP's mean charges of an element differed by 0.01 e in the median, and by about 0.3 e at most, in perchlorates, where our DFT code's match a calculation with all the electrons."}, "notes": ["Sites are numbered by element in the order of the structure's list, and are given only where an element's atoms differ by 0.05 e or more.", "A Bader charge is not an oxidation state: in a salt it's usually smaller, and in an alloy it also counts how the atoms share the space.", "Our own script averages the atoms' charges, and gives any maximum of the density on a bond between two like atoms of a non-metal or metalloid to those atoms.", "The remaining notes are on the crystal's structure and ground state.", "In a crystal of molecules, the gap in r²SCAN+rVV10 was typically 35 to 45% narrower than by G₀W₀ in our tests."], "values": {"mean_charges_e": {"C": 0.3, "H": 0.17, "O": -1.22, "N": -1.31, "Cl": -0.21}, "charges_of_unlike_sites_e": {"C1": 0.07, "C2": 0.1, "C3": 0.06, "C4": 0.11, "C5": -0.05, "C6": 0.09, "C7": 0.92, "C8": 0.46, "C9": -0.04, "C10": 0.03, "C11": 1.57, "H1": 0.12, "H2": 0.11, "H3": 0.15, "H4": 0.11, "H5": 0.1, "H6": 0.11, "H7": 0.46}, "mean_basin_volumes_Å3": {"C": 9.2, "H": 5.3, "O": 16.5, "N": 17.7, "Cl": 29.5}}, "structure": {"cell": {"a": 5.836, "b": 7.299, "c": 13.678, "alpha": 77.51, "beta": 84.45, "gamma": 83.94}, "sites": [["C", "2i", 0.0092, 0.3239, 0.1282], ["C", "2i", 0.063, -0.0004, 0.8556], ["C", "2i", 0.1168, 0.943, 0.2066], ["C", "2i", 0.1163, 0.8093, 0.8963], ["C", "2i", 0.1392, 0.3305, 0.58], ["C", "2i", 0.185, 0.2668, 0.1917], ["C", "2i", 0.215, 0.9759, 0.5888], ["C", "2i", 0.2437, 0.0755, 0.2317], ["C", "2i", 0.2988, 0.3035, 0.4934], ["C", "2i", 0.304, 0.1498, 0.5897], ["C", "2i", 0.4955, 0.8552, 0.3484], ["H", "2i", 0.0416, 0.6875, 0.4224], ["H", "2i", 0.0315, 0.5277, 0.9017], ["H", "2i", 0.1571, 0.7952, 0.2366], ["H", "2i", 0.18, 0.4259, 0.6252], ["H", "2i", 0.2249, 0.2665, 0.4316], ["H", "2i", 0.4525, 0.3785, 0.4759], ["H", "2i", 0.5068, 0.1393, 0.3025], ["O", "2i", 0.4096, 0.7102, 0.3478], ["N", "2i", 0.1539, 0.8294, 0.5901], ["N", "2i", 0.423, 0.0288, 0.2953], ["Cl", "2i", 0.2228, 0.1685, 0.8799], ["Cl", "2i", 0.331, 0.4356, 0.2251], ["Cl", "2i", 0.3306, 0.7355, 0.9776]], "relaxed_in": "r²SCAN+rVV10", "starting_structure": "a measured one from the Crystallography Open Database"}, "ground_state": {"method": "r²SCAN+rVV10", "program": "our DFT code", "energy_above_hull_meV_per_atom": 330, "magnetic_order": "none"}, "notes_on_the_results": {"notes": ["The remaining notes are on the crystal's structure and ground state.", "Its volume ends 7% smaller than in the measured structure from which it began. The calculation leaves out thermal and zero-point expansion."]}, "run_times": {"this_property": ["Our DFT code, r²SCAN+rVV10 single point with Bader charges (48 atoms, 80 k-points): 36 s on 16 vCPUs (AMD EPYC)."]}}